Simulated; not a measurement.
{"title": "Si₂H₆(g) → SiH₃* + SiH₃*, at the two atoms of one dimer (bare As and bare As) on AlAs(001)-c(4×4)β", "sort": "dissociative adsorption", "process": "epitaxy on AlAs from the vapour, or its doping, pretreatment or contamination", "equation": "Si₂H₆(g) → SiH₃* + SiH₃*", "surface": "AlAs(001)-c(4×4)β: blocks of three As dimers on a whole layer of As. It is clean. The site is the two atoms of one dimer (As and As), which are bare. That dimer is the middle one of its block. In the equation, * marks a group on the surface.", "molecules": ["disilane"], "series": [{"series": "dissociative adsorption, as the crystal changes (reaction: Si₂H₆(g) → SiH₃* + SiH₃*; face: (001)-c(4×4)β; cover of the other sites: none; at the two atoms of one dimer (bare As and bare As))", "what_changes": "the crystal", "here": "AlAs"}, {"series": "dissociative adsorption, as the reaction changes (crystal: AlAs; face: (001)-c(4×4)β; cover of the other sites: none; at the two atoms of one dimer (bare As and bare As))", "what_changes": "the reaction", "here": "Si₂H₆(g) → SiH₃* + SiH₃*"}, {"series": "dissociative adsorption, as the face changes (reaction: Si₂H₆(g) → SiH₃* + SiH₃*; crystal: AlAs; cover of the other sites: none)", "what_changes": "the face", "here": "(001)-c(4×4)β, at the two atoms of one dimer (bare As and bare As)"}], "method": {"slab": "The slab has 8 atomic layers, and was built at the bulk's r²SCAN+rVV10 lattice constants. Its lowest two layers are held, as is the underside's ending of H on three dangling bonds in four. The top's reconstruction and cover were chosen, and weren't tested against others. For this record DFT relaxed all but the 28 held atoms of the slab's 74 (Al₂₄As₃₈H₁₂), in a periodic cell of 11.33 by 11.33 Å at 90° (1.28 nm²) that is 27.5 Å high. Any DFT that went into making the slab beforehand, as for its lattice constants, was done in our DFT code, another plane-wave PAW code.", "dft": "Plane-wave PAW DFT in VASP 6.6.1, with a cutoff of 500 eV, a 2×2 mesh of k-points shifted from Γ by 0.5 and 0.5 of a step, Gaussian smearing of 0.02 eV and a dipole correction. Each gas is one molecule in a box, at the same cutoff. The PAW datasets are VASP's Al, As_d, H_GW and Si, whose projectors are applied in real space on slabs. Structures were converged on r²SCAN+rVV10's own forces, to 0.03 eV/Å unless a doubt says otherwise, by our optimiser, in which a learned potential only chooses the next point. Each energy is then a single point from a fresh start, with its total moment held at a whole number. Where a closed shell on a slab had orbitals that polarise easily, or a narrow gap, a start with opposed moments was tried too, and a triplet if that won, if the gap was narrow or, in r²SCAN+rVV10, if one atom had filled and empty levels close together. A molecule with a small gap was tried at other total moments. Other methods began from r²SCAN+rVV10's moments, and on a slab kept an open shell's total. The lowest state is given, and that search can miss a lower one. The values in HSE06-D3(BJ), rev-vdW-DF2 and RPBE are such single points on r²SCAN+rVV10's structures, and not those methods' own minima or saddles. RPBE has no dispersion term, so can put a state that dispersion binds, as it does a large adsorbed molecule, far too high. Short launches in RPBE start each run, seed its spins, and print the charges of r²SCAN+rVV10's orbitals, which they then hold still. Their energies and forces, of which VASP can warn, aren't used.", "search": "Paths were searched with the potential PET-MAD (PET-MAD-S 1.6, learned from r²SCAN without spin), with D3(BJ) added. From 2 choices of reacting atoms it relaxed 104 poses with the bonds half made, tried to climb from 11 of them to saddles, and drove the bonds from 10 other starts, and found 12 paths, repeats included. 6 of the lowest paths were then tried in DFT. The record gives one that runs downhill from the gas if there is one, and otherwise the lowest, preferring those without side reactions. Each saddle has a negative curvature in DFT, and was followed down on both sides. A lower path, or another reaction altogether, may exist. Any barrier between the gas and the path's start wasn't searched for in DFT.", "zero_point_terms": "They are harmonic, from the vibrations of 14 atoms at and around the reacting bonds, with all the others held. Each is for r²SCAN+rVV10's own states, and needn't suit a method whose value is between others. DFT's are from central differences of 0.03 Å, which soften the turning of an X–H, so that a free H₂'s or HF's reads up to about 200i cm⁻¹. "}, "known_errors": ["This sort of step missed our check against measurements. Against 3 measured activation energies of hydrides' and HCl's sticking on Si(001) and Ge(001), with zero-point terms added and the lowest of our mechanisms for each, r²SCAN+rVV10 was off by 0.33 eV on average (98% of their mean size), and too low in each. On the same structures the error was 0.26 eV (77%) in HSE06-D3(BJ), 0.21 eV (62%) in rev-vdW-DF2, 0.19 eV (57%) in RPBE. An apparent activation energy of sticking is only a rough measure of the saddle's energy from the gas. These checks, and any counts of repeated searches, are from calculations in our DFT code, another code. On our DFT code's structures for 81 cases, VASP's barriers and energies differed from that code's by a mean 0.016 eV in r²SCAN+rVV10 (1.4% of their mean size), by 0.009 eV or less in HSE06-D3(BJ) and RPBE (under 1%), and by 0.031 eV in rev-vdW-DF2 (3%). In the 38 quickest of 64 cases that were repeated whole, r²SCAN+rVV10's values differed by a median 0.013 eV (1%). But three of those searches ended with another path or site, and had values up to fourfold, or 1.5 eV, apart.", "In 94 random steps of this kind, a second search with two to four times the tries found a path more than 0.1 eV lower, or one with no barrier, in 6, where barriers averaged 1.0 eV. Six slower ones hadn't ended, and neither search can find a mechanism that wasn't among its routes.", "In our DFT code, a finer k-mesh moved barriers and reaction energies by under 0.01 eV on average (under 1%), and by 0.17 eV at most.", "Energies are electronic ones, extrapolated to no smearing, with no zero-point, thermal or entropy terms and no spin–orbit coupling. They hold for this slab and coverage, and the slab's size wasn't varied for this case."], "doubts": ["Some of these results are doubtful; see the notes after them."], "reacting_bonds": {"site_and_mechanism": "SiH₃ goes to a surface As atom and SiH₃ to the other", "bonds_to_form": ["Si75–As4", "Si76–As6"], "bonds_to_break": ["Si75–Si76"], "bonds_free_to_break_or_stay": ["As4–As6"]}, "outcome": "One saddle was found on the path.", "values": [{"quantity": "barrier", "definition": "The energy of the saddle less that of the adsorbed complex. The path itself starts 0.04 eV above the latter, and no barrier between those two was calculated.", "eV": {"r²SCAN+rVV10": 1.78, "HSE06-D3(BJ)": 1.81, "rev-vdW-DF2": 1.69, "RPBE": 1.7}, "agreement": "The slab's 3 methods with dispersion span 0.12 eV, or 7% of r²SCAN+rVV10's value.", "zero_point_term_to_add_eV": {"r²SCAN+rVV10": -0.02}}, {"quantity": "saddle's energy from the gas", "definition": "The energy of the saddle less that of the reactants apart. It's negative where the saddle lies below the gas's level.", "eV": {"r²SCAN+rVV10": 1.43, "HSE06-D3(BJ)": 1.24, "rev-vdW-DF2": 1.34, "RPBE": 2.04}, "agreement": "The slab's 3 methods with dispersion agree on the sign, and span 0.19 eV, or 13% of r²SCAN+rVV10's value. RPBE, without dispersion, has the same sign as r²SCAN+rVV10.", "zero_point_term_to_add_eV": {"r²SCAN+rVV10": 0.0}}, {"quantity": "reverse barrier", "definition": "The energy of the saddle less that of the path's end.", "eV": {"r²SCAN+rVV10": 0.89, "HSE06-D3(BJ)": 0.96, "rev-vdW-DF2": 0.78, "RPBE": 0.71}, "agreement": "The slab's 3 methods with dispersion span 0.18 eV, or 20% of r²SCAN+rVV10's value.", "zero_point_term_to_add_eV": {"r²SCAN+rVV10": -0.02}}, {"quantity": "largest rise", "definition": "Each method's own largest rise from one state to a later one, between the reactants and the products, among the states that it calculated. In r²SCAN+rVV10 it's from the adsorbed complex to the saddle.", "eV": {"r²SCAN+rVV10": 1.78, "HSE06-D3(BJ)": 1.81, "rev-vdW-DF2": 1.69, "RPBE": 2.04}, "agreement": "The slab's 3 methods with dispersion span 0.12 eV, or 7% of r²SCAN+rVV10's value.", "zero_point_term_to_add_eV": {"r²SCAN+rVV10": -0.02}}, {"quantity": "adsorption energy", "definition": "The energy of the adsorbed complex less that of the reactants apart. It's negative where the gas binds, before it reacts. Only places near the reacting sites were searched.", "eV": {"r²SCAN+rVV10": -0.35, "HSE06-D3(BJ)": -0.57, "rev-vdW-DF2": -0.34, "RPBE": 0.34}, "agreement": "The slab's 3 methods with dispersion agree on the sign, and span 0.23 eV, or 66% of r²SCAN+rVV10's value. RPBE, without dispersion, has the opposite sign to r²SCAN+rVV10.", "zero_point_term_to_add_eV": {"r²SCAN+rVV10": 0.02}}, {"quantity": "reaction energy", "definition": "The energy of the path's end less that of the reactants apart. It's negative where the step releases energy. The product is the minimum in which this path ends, and may not be the lowest.", "zero_point_term_to_add_eV": {"r²SCAN+rVV10": 0.02}}, {"quantity": "reaction energy to the lowest product found", "definition": "The same equation's energy, to the lowest product found, which DFT relaxed from a like state that this or another case had reached on the same face. This case's series take this value. Its route or site, before it relaxed: as in the same step on GaAs. In it As4 is bonded to Si76, As11 and As10; As6 is bonded to Si75, As14 and As12; Si75 is bonded to H81, H82, H80 and As6; Si76 is bonded to H77, H79, H78 and As4.", "eV": {"r²SCAN+rVV10": -0.51, "HSE06-D3(BJ)": -0.84, "rev-vdW-DF2": -0.41, "RPBE": 0.41}, "agreement": "The slab's 3 methods with dispersion agree on the sign, and span 0.43 eV, or 84% of r²SCAN+rVV10's value. RPBE, without dispersion, has the opposite sign to r²SCAN+rVV10."}], "rate_constants": {"about": "log₁₀ of rates in s⁻¹ over one saddle at one site, by harmonic transition-state theory. Each takes its method's energies, and r²SCAN+rVV10's quantum vibrations of the atoms that the zero-point terms cover, with those under 50 cm⁻¹ raised to that. The spread is that of the methods with dispersion. It isn't the whole error, since tunnelling, other paths, anharmonic motion and the other atoms' entropy are left out. None is given where a barrier is too low for the theory, or from a molecule that the method binds by under 3kT. They haven't been checked against measurements, and aren't rates of growth or etching.", "tables": [{"of": "From the gas over the saddle. It's for a free site and an ideal gas at 1 Torr, and holds while adsorbed molecules mostly desorb again. None is given where they would mostly fill the site.", "rates": [{"celsius": 400, "log10_per_second": {"r²SCAN+rVV10": -8.8, "HSE06-D3(BJ)": -7.4, "rev-vdW-DF2": -8.1, "RPBE": -13.3}, "spread_in_decades": 1.4}, {"celsius": 550, "log10_per_second": {"r²SCAN+rVV10": -6.7, "HSE06-D3(BJ)": -5.6, "rev-vdW-DF2": -6.2, "RPBE": -10.4}, "spread_in_decades": 1.1}, {"celsius": 700, "log10_per_second": {"r²SCAN+rVV10": -5.2, "HSE06-D3(BJ)": -4.3, "rev-vdW-DF2": -4.8, "RPBE": -8.3}, "spread_in_decades": 0.9}]}, {"of": "From the adsorbed complex over the saddle. The molecule can desorb instead, so this doesn't rank gases by how readily they react.", "rates": [{"celsius": 400, "log10_per_second": {"r²SCAN+rVV10": -1.1, "HSE06-D3(BJ)": -1.3, "rev-vdW-DF2": -0.4, "RPBE": null}, "spread_in_decades": 0.9}, {"celsius": 550, "log10_per_second": {"r²SCAN+rVV10": 1.3, "HSE06-D3(BJ)": 1.1, "rev-vdW-DF2": 1.9, "RPBE": null}, "spread_in_decades": 0.8}, {"celsius": 700, "log10_per_second": {"r²SCAN+rVV10": 3.0, "HSE06-D3(BJ)": 2.8, "rev-vdW-DF2": 3.5, "RPBE": null}, "spread_in_decades": 0.7}]}, {"of": "Backwards from the path's end over the saddle.", "rates": [{"celsius": 400, "log10_per_second": {"r²SCAN+rVV10": 5.7, "HSE06-D3(BJ)": 5.2, "rev-vdW-DF2": 6.5, "RPBE": 7.1}, "spread_in_decades": 1.3}, {"celsius": 550, "log10_per_second": {"r²SCAN+rVV10": 6.9, "HSE06-D3(BJ)": 6.5, "rev-vdW-DF2": 7.6, "RPBE": 8.0}, "spread_in_decades": 1.1}, {"celsius": 700, "log10_per_second": {"r²SCAN+rVV10": 7.7, "HSE06-D3(BJ)": 7.4, "rev-vdW-DF2": 8.3, "RPBE": 8.7}, "spread_in_decades": 0.9}]}]}, "notes": ["HSE06-D3(BJ)'s exact exchange is on VASP's coarser grid (PRECFOCK = Fast). "], "states": {"about": "All of these are r²SCAN+rVV10's, unless a key names another method. An atom's number is its place in the cell, and a bonded neighbour is any atom within about 1.3 times the sum of the covalent radii, which at a saddle can be a mere contact. Energies count from the surface before the step, with any arriving gas far away. An imaginary wavenumber is from DFT's curvature along a direction that the optimiser's model gave, so its size is roughly a lower limit. Stiff vibrations are the harmonic ones above 1300 cm⁻¹, of the atoms around the reacting bonds alone. A slab's gap and edges are those of the whole thin slab at its k-points, surface states and underside included, so they aren't the material's own. Those points omit Γ, so they can overstate even the slab's gap, and serve only to compare states. Where a molecule has no bound empty level, its LUMO is a state of its box. The dipole is the whole cell's, and is positive where its positive end is on top. Bader's charges are left out where their basins were doubtful, and on a slab with covalent bonds between like atoms, where their signs can mislead. Hirshfeld's are on another scale, and are usually several times smaller. ", "in_order": [{"state": "the surface before the step", "is": "a minimum", "lengths_Å": {"As4–As6": 2.58}, "bonded_neighbours_Å": {"As4": "As10 2.50, As11 2.50, As6 2.58", "As6": "As14 2.50, As12 2.50, As4 2.58"}, "hirshfeld_charges_e": {"As4": 0.07, "As6": 0.07}, "gap_eV": {"r²SCAN+rVV10": 1.17, "HSE06-D3(BJ)": 1.63}, "band_edges_from_the_vacuum_eV": {"r²SCAN+rVV10": {"highest_filled": -5.33, "lowest_empty": -4.15}, "HSE06-D3(BJ)": {"highest_filled": -5.55, "lowest_empty": -3.92}}, "dipole_e_Å": -0.37}, {"state": "the arriving gas", "is": "a molecule of Si₂H₆", "lengths_Å": {"Si75–Si76": 2.33}, "stiff_vibrations_per_cm": [2206, 2213, 2216, 2217, 2226, 2227], "bonded_neighbours_Å": {"Si75": "H80 1.48, H81 1.48, H82 1.48, Si76 2.33", "Si76": "H79 1.48, H77 1.48, H78 1.48, Si75 2.33"}, "hirshfeld_charges_e": {"Si75": 0.22, "Si76": 0.22}, "homo_lumo_gap_eV": {"r²SCAN+rVV10": 7.19, "HSE06-D3(BJ)": 7.48}}, {"state": "the adsorbed complex", "is": "a minimum off the path, the lowest that was found with the gas whole, which may lie at another site", "energy_eV": -0.35, "lengths_Å": {"Si75–Si76": 2.34, "H81–As6": 2.96, "Si75–As13": 3.81}, "stiff_vibrations_per_cm": [2186, 2192, 2199, 2206, 2213, 2232], "bonded_neighbours_Å": {"As6": "As12 2.50, As14 2.50, As4 2.57", "As13": "Al15 2.45, Al21 2.45, As5 2.46", "Si75": "H80 1.48, H81 1.49, H82 1.49, Si76 2.34", "Si76": "H79 1.49, H77 1.49, H78 1.49, Si75 2.34", "H81": "Si75 1.49"}, "hirshfeld_charges_e": {"As6": 0.09, "As13": -0.14, "Si75": 0.18, "Si76": 0.18, "H81": -0.09}, "gap_eV": {"r²SCAN+rVV10": 1.17, "HSE06-D3(BJ)": 1.64}, "dipole_e_Å": -0.36}, {"state": "the path's start", "is": "a minimum", "energy_eV": -0.31, "lengths_Å": {"Si75–As4": 4.01, "Si76–As6": 5.01, "Si75–Si76": 2.34, "As4–As6": 2.57}}, {"state": "the saddle", "is": "a saddle", "energy_eV": 1.43, "lengths_Å": {"Si75–As4": 2.46, "Si76–As6": 2.88, "Si75–Si76": 2.82, "As4–As6": 2.53}, "angles_deg": {"Si76–Si75–As4": 83, "As6–As4–Si75": 103, "Si75–Si76–As6": 86, "As4–As6–Si76": 81}, "imaginary_wavenumber_per_cm": 242, "stiff_vibrations_per_cm": [2116, 2139, 2148, 2159, 2185, 2234], "bonded_neighbours_Å": {"As4": "Si75 2.46, As10 2.49, As6 2.53, As11 2.58", "As6": "As12 2.50, As4 2.53, As14 2.61, Si76 2.88", "Si75": "H81 1.48, H80 1.49, H82 1.49, As4 2.46, Si76 2.82", "Si76": "H79 1.49, H78 1.49, H77 1.50, Si75 2.82, As6 2.88"}, "hirshfeld_charges_e": {"As4": 0.1, "As6": 0.12, "Si75": 0.21, "Si76": 0.12}, "gap_eV": {"r²SCAN+rVV10": 1.16, "HSE06-D3(BJ)": 1.6}, "dipole_e_Å": -0.37}, {"state": "the path's end", "is": "a minimum", "lengths_Å": {"Si75–As4": 2.37, "Si76–As6": 2.43, "Si75–Si76": 3.86, "As4–As6": 2.51}, "stiff_vibrations_per_cm": [2167, 2212, 2217, 2236, 2250, 2255], "bonded_neighbours_Å": {"As4": "Si75 2.37, As10 2.47, As6 2.51, As11 2.54", "As6": "Si76 2.43, As12 2.50, As4 2.51", "Si75": "H81 1.48, H80 1.48, H82 1.48, As4 2.37", "Si76": "H79 1.48, H77 1.48, H78 1.49, As6 2.43"}, "hirshfeld_charges_e": {"As4": 0.1, "As6": 0.09, "Si75": 0.27, "Si76": 0.18}, "gap_eV": {"r²SCAN+rVV10": 0.73, "HSE06-D3(BJ)": 1.17}, "dipole_e_Å": 0.02, "other_bonds_since_the_reactants": "As6–As14 parted"}]}, "structures": {"about": "Positions in Å of the reacting groups and the atoms that hold them, with the vacuum along +z. The slab is periodic in its plane, so two bonded atoms may be printed a cell apart. The minima and saddles are r²SCAN+rVV10's.", "the path's start": "As4 6.21 6.22 16.70; As6 8.03 8.04 16.72; As10 7.19 4.41 15.28; As11 4.41 7.19 15.27; As12 9.84 7.07 15.29; As14 7.07 9.84 15.28; Si75 5.89 3.17 19.30; Si76 7.75 4.34 20.10; H77 8.11 5.48 19.21; H78 7.43 4.89 21.44; H79 8.93 3.45 20.22; H80 5.59 2.05 20.22; H81 4.70 4.06 19.22; H82 6.14 2.61 17.94", "the saddle": "As4 6.34 6.27 16.59; As6 8.15 8.01 16.85; As10 7.26 4.36 15.29; As11 4.35 7.20 15.26; As12 9.89 7.04 15.34; As14 7.07 9.81 15.29; Si75 6.12 5.36 18.87; Si76 8.72 6.40 19.17; H77 9.91 7.29 18.93; H78 7.95 7.08 20.25; H79 9.25 5.11 19.70; H80 6.93 4.61 19.88; H81 5.39 6.48 19.51; H82 5.15 4.35 18.36", "the path's end": "As4 6.26 6.02 16.49; As6 8.16 7.47 17.24; As10 7.28 4.18 15.20; As11 4.42 7.27 15.26; As12 9.86 6.91 15.50; As14 7.17 9.91 15.44; Si75 5.16 5.01 18.33; Si76 8.75 6.15 19.19; H77 9.93 6.85 19.75; H78 7.56 6.50 20.02; H79 8.92 4.68 19.24; H80 6.13 4.10 18.98; H81 4.72 6.09 19.24; H82 4.03 4.29 17.71"}, "notes_on_the_results": {"doubts": ["By the path's end, As6–As14 parted too. The equation doesn't show that, and the energies include it."]}, "run_times": ["relaxations with the learned potential PET-MAD and D3(BJ) (74 atoms): 29 s on 8 vCPUs (AMD EPYC).", "search for the step's paths with the learned potential PET-MAD and D3(BJ) (82 atoms): 1,698 s on 16 vCPUs (AMD EPYC).", "r²SCAN+rVV10 relaxation in VASP, with the learned potential PET-MAD choosing the steps, 5 runs (74 to 82 atoms): 663 to 1,942 s each on 32 vCPUs (AMD EPYC, Intel Xeon).", "r²SCAN+rVV10 single point in VASP, after a rough start in RPBE, 8 runs (74 to 82 atoms): 1,182 to 2,871 s each on 32 vCPUs (AMD EPYC, Intel Xeon).", "r²SCAN+rVV10 relaxation of a molecule in VASP, with the learned potential PET-MAD choosing the steps (8 atoms): 123 s on 8 vCPUs (AMD EPYC).", "r²SCAN+rVV10 single point of a molecule in VASP, after a rough start in RPBE (8 atoms): 136 s on 8 vCPUs (AMD EPYC).", "r²SCAN+rVV10 search for saddles and their ends in VASP, with the learned potential PET-MAD choosing the steps (82 atoms): 15,481 s on 32 vCPUs (AMD EPYC).", "rev-vdW-DF2 single point in VASP, after a rough start in RPBE, 5 runs (74 to 82 atoms): 621 to 849 s each on 32 vCPUs (AMD EPYC, Intel Xeon).", "RPBE single point in VASP, after a rough start in RPBE, 5 runs (74 to 82 atoms): 541 to 1,029 s each on 32 vCPUs (AMD EPYC, Intel Xeon).", "HSE06-D3(BJ) single point in VASP, after a rough start in RPBE, 5 runs (74 to 82 atoms): 8,023 to 14,555 s each on 32 vCPUs (AMD EPYC, Intel Xeon).", "rev-vdW-DF2 single point of a molecule in VASP, after a rough start in RPBE (8 atoms): 43 s on 8 vCPUs (AMD EPYC).", "RPBE single point of a molecule in VASP, after a rough start in RPBE (8 atoms): 23 s on 8 vCPUs (AMD EPYC).", "HSE06-D3(BJ) single point of a molecule in VASP, after a rough start in RPBE (8 atoms): 31 s on 8 vCPUs (AMD EPYC).", "r²SCAN+rVV10 force constants by finite differences in VASP, 4 runs (74 to 82 atoms): 8,202 to 17,050 s each on 32 vCPUs (AMD EPYC, Intel Xeon).", "r²SCAN+rVV10 force constants by finite differences in VASP (8 atoms): 1,720 s on 8 vCPUs (AMD EPYC)."]}